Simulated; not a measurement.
{"property": "how strain changes a hop's barrier", "host": "In0.5Ga0.5As ordered in (001) planes", "formula": "InGaAs2", "defect": "an interstitial Au", "symbol": "Au_i", "method": "Plane-wave PAW DFT, in a supercell of 256 sites with one k-point away from Γ, Gaussian smearing of 0.01 eV and no symmetry, at 0 K and without vibrations, dispersion or spin–orbit coupling. The starts are the lowest form and the highest saddle of the lowest path for long-range travel that a search with elastic bands had found in r²SCAN, without strain and with an older build. r²SCAN relaxed the atoms to 0.005 eV/Å without strain, and to 0.01 at each strain of the series. The saddle, to twice those forces, came from a minimum-mode search that tested its curvature and order once but not its ends, and was mostly followed by relaxations across that mode and our own Newton steps along it. HSE06 and PBEsol each moved the atoms again, without strain. Each method has its own lattice and elastic constants, and its cutoff's middle is 450 eV in r²SCAN, 390 eV in HSE06 and 390 eV in PBEsol. Each relaxed cell was searched for lower electronic states. A strained one starts from the unstrained structure and magnetic order, so another form may come lower under strain. Dipoles come from the stress less the perfect supercell's, averaged over the defect's own symmetry. Charged formation energies have Kumagai and Oba's correction, with r²SCAN's static permittivity and its slope in the strain. Their dipoles take the band edge's own slope, in place of the program's estimated offset. A barrier is a plain difference of energies.", "known_error": "This kind missed its check against measurements. The main methods missed five measured migration volumes, all small, by 93% of their mean size on average. Only one was in a host with a gap, germanium, where r²SCAN has the right sign but over twice the size. No saddle's anisotropy was checked. A migration volume can depend on the supercell's size, mostly in oxides and Ge. In r²SCAN a larger supercell changed 13 of 77 migration volumes by over 10% and 0.5 Å³, with a median of 19% among those. Ten of them were among the 32 in oxides, and two among the five in Ge.", "definitions": "Strain and stress are positive in tension. The conventional cell's a lies along x and its b in the plane of x and y, and tensors are listed as xx, yy, zz, yz, xz and xy. The elastic dipole is minus the formation energy's slope in the strain, with the atoms' chemical potentials fixed. The relaxation volume is that energy's slope in the pressure, where 1 Å³ is 6.24 meV/GPa. It's the crystal's change of volume at a fixed number of sites. An atom's listed neighbours are only its nearest, and may leave out bonds that are over about a tenth longer. This ordered cell's [1 0 0] is zinc blende's [1 1 0]. A charged defect's values depend on where its electrons go, and have the Fermi level tied to the valence band's top unless they name the conduction band. Where a strain splits either edge, dipoles and slopes take its mean. The barrier is the saddle's energy over the lowest form's, which needn't lie beside it, and leaves out the defect's formation. The migration dipole is the saddle's less the mean over the lowest form's orientations, and a positive migration volume means that pressure raises the barrier. Under biaxial strain the crystal is a film on the named plane with a free face, and under uniaxial stress a bar along the named direction with free sides, both by linear elasticity. Slopes are for the printed orientation under each equivalent plane or direction. The series takes at each sign the one that lowers the energy most, as if the defect could turn, and does so for the form and the saddle separately, so it gives the easiest copy of this hop, which needn't be enough for long-range travel. The barrier's slopes hold only while a strain splits the lowest form's orientations by less than kT.", "notes": ["Another form lay within 0.15 eV of the lowest, and could fall below it under strain.", "Another path's top lay within 0.15 eV of this saddle, and could come lower under strain.", "This charge needn't be the stable one at a given Fermi level.", "Without strain, one such path runs only within one plane, or any equivalent one, and the search found none as low that spreads further."], "host_crystal": {"space_group": "P-4m2", "a_b_c_Å": {"r²SCAN": [4.153, 4.153, 5.922], "HSE06": [4.16, 4.16, 5.926], "PBEsol": [4.144, 4.144, 5.903]}, "volume_per_atom_Å3": {"r²SCAN": 25.54, "HSE06": 25.64, "PBEsol": 25.35}, "bulk_modulus_GPa": {"r²SCAN": 64, "HSE06": 64, "PBEsol": 61}, "elastic_constants_in_r²SCAN_GPa": {"C11": 118, "C12": 25, "C13": 48, "C33": 99, "C44": 46, "C66": 24}, "band_gap_eV": {"r²SCAN": 0.3, "HSE06": 0.61}, "gap_under_pressure_meV_per_GPa": {"r²SCAN": 96.0, "HSE06": 103.9}}, "lowest_form": {"charge": 1, "net_spin_μB": 0, "structure_in_r²SCAN": {"point_group_within_0.04_Å": "2", "in_words": "One Au lies between the sites, with 1 Ga at 2.37 Å and 2 As at 2.42 Å. One Ga has 1 Au at 2.37 Å and 2 As at 2.37 Å, and lies 0.82 Å from a site of Ga, which in the perfect crystal has 4 neighbours at a mean 2.48 Å. The host's other largest moves are As by 0.50 Å, As by 0.50 Å, As by 0.31 Å and As by 0.31 Å.", "nearest_atoms_Å": ["Ga 0.84 0.84 0.00", "Au -0.84 -0.84 0.00", "As 2.61 0.33 -1.48", "As 0.33 2.61 1.48", "As -2.24 0.29 -1.63", "As 0.29 -2.24 1.63"]}, "Bader_charges_and_volumes_in_r²SCAN": "Au -0.38 e and 27.0 Å³; Ga +0.80 e and 18.7 Å³; the perfect host's As -0.80 e and 30.9 Å³; the perfect host's Ga +0.78 e and 17.3 Å³; the perfect host's In +0.83 e and 22.9 Å³", "elastic_dipole_eV": {"r²SCAN": [15.0, 15.0, 8.6, -1.6, 1.6, 2.1], "HSE06": [14.8, 14.8, 8.5, -1.6, 1.6, 2.0]}, "relaxation_volume_Å3": {"r²SCAN": 32.6, "HSE06": 32.0}, "relaxation_volume_with_the_Fermi_level_at_the_conduction_band_Å3": {"r²SCAN": 48.0, "HSE06": 48.6}}, "saddle": {"charge": 1, "net_spin_μB": 0, "structure_in_r²SCAN": {"point_group_within_0.04_Å": "m", "in_words": "One Au lies between the sites, with 1 As at 2.41 Å, 1 Ga at 2.42 Å and 1 Ga at 2.88 Å. One Ga has 3 As at 2.36 to 2.51 Å and 1 Au at 2.42 Å, and lies 0.80 Å from a site of Ga, which in the perfect crystal has 4 neighbours at a mean 2.48 Å. The host's other largest moves are As by 0.68 Å, Ga by 0.33 Å and As by 0.31 Å.", "nearest_atoms_Å": ["Ga -1.20 0.00 -0.11", "Au 1.20 0.00 0.11", "As -2.81 0.00 -1.85", "As 2.21 0.00 -2.08", "As -0.56 -2.12 1.07", "As -0.56 2.12 1.07", "Ga 4.04 0.00 -0.42"]}, "Bader_charges_and_volumes_in_r²SCAN": "Au -0.33 e and 25.6 Å³; Ga +0.76 e and 17.8 Å³", "elastic_dipole_eV": {"r²SCAN": [17.0, 7.1, 7.6, 0.0, -2.5, 0.0], "HSE06": [16.4, 6.9, 7.3, 0.0, -2.5, 0.0]}, "relaxation_volume_Å3": {"r²SCAN": 26.6, "HSE06": 25.6}, "relaxation_volume_with_the_Fermi_level_at_the_conduction_band_Å3": {"r²SCAN": 42.0, "HSE06": 42.3}}, "hop": {"largest_moves_between_its_ends": "Au by (0.0, 2.2, 0.0) Å and Ga by (0.0, -1.1, 0.0) Å", "barrier_eV": {"r²SCAN": 0.49, "HSE06": 0.44, "PBEsol": 0.32}, "migration_dipole_eV": {"r²SCAN": [1.9, -8.0, -1.0, 0.0, -2.5, 0.0], "HSE06": [1.6, -7.9, -1.2, 0.0, -2.5, 0.0], "PBEsol": [0.9, -7.1, -1.1, 0.0, -2.0, 0.0]}, "migration_volume_Å3": {"r²SCAN": -6.0, "HSE06": -6.3, "PBEsol": -6.4}, "slopes_of_the_barrier": {"meV_per_%_of_biaxial_strain": {"(0 0 1)": {"r²SCAN": 50, "HSE06": 52, "PBEsol": 51}}, "meV_per_%_of_strain_under_uniaxial_stress": {"[1 0 0]": {"r²SCAN": -26, "HSE06": -23, "PBEsol": -20}, "[0 1 0]": {"r²SCAN": 75, "HSE06": 74, "PBEsol": 67}}}, "classical_rates_with_an_assumed_prefactor_of_1e13_per_s": {"at_400_°C": {"log10_of_hops_per_s": {"r²SCAN": 9.4, "HSE06": 9.7, "PBEsol": 10.6}, "factor_at_1_GPa_of_pressure": {"r²SCAN": 1.9, "HSE06": 2.0, "PBEsol": 2.0}, "range_of_the_methods_in_decades": 1.3}}}, "agreement_of_the_methods": "Each of the defect's volumes and slopes has 2 to 3 methods. Of the 8 that aren't close to zero, they agree on every sign, and their range is a median 3% of the largest size.", "series_in_r²SCAN": {"hydrostatic_pressure": {"volume_change_%": [-1.5, 0.0, 1.5], "pressure_GPa": [1.0, 0.0, -0.92], "lowest_form": {"mean_distance_from_Au_to_its_1_nearest_Ga_Å": [2.361, 2.366, 2.371]}, "saddle": {"mean_distance_from_Au_to_its_1_nearest_As_Å": [2.415, 2.414, 2.412]}, "barrier_eV": [0.451, 0.487, 0.522]}, "biaxial_strain_on_(0 0 1)": {"strain_%": [-2.0, -1.0, 0.0, 1.0, 2.0], "stress_GPa": [-2.09, -1.0, 0.0, 0.94, 1.8], "volume_change_per_unit_strain": 1.04, "lowest_form": {"mean_distance_from_Au_to_its_1_nearest_Ga_Å": [2.354, 2.36, 2.366, 2.372, 2.379]}, "saddle": {"mean_distance_from_Au_to_its_1_nearest_As_Å": [2.431, 2.42, 2.414, 2.41, 2.408]}, "barrier_eV": [0.38, 0.435, 0.487, 0.536, 0.58]}, "uniaxial_stress_along_[1 0 0]_unless_another_is_named": {"strain_%": [-1.0, 0.0, 1.0], "stress_GPa": [-0.98, 0.0, 0.93], "volume_change_per_unit_strain": 0.51, "lowest_form": {"mean_distance_from_Au_to_its_1_nearest_Ga_Å": [2.364, 2.366, 2.37]}, "saddle": {"direction": ["[0 1 0]", null, "[1 0 0]"], "mean_distance_from_Au_to_its_1_nearest_As_Å": [2.411, 2.414, 2.408]}, "barrier_eV": [0.416, 0.487, 0.463]}}, "run_times": ["r²SCAN relaxation and search for lower states of the perfect supercell, in the DFT code (256 atoms): 312 s on 32 vCPUs (AMD EPYC).", "r²SCAN relaxation and search for lower states, in the DFT code (257 atoms): 482 s on 32 vCPUs (Intel Xeon).", "r²SCAN relaxations and searches for lower states under strain of the perfect supercell, in the DFT code, 4 runs (256 atoms): 576 to 941 s each on 32 vCPUs (AMD EPYC).", "r²SCAN relaxations and searches for lower states under strain, in the DFT code (257 atoms): 6,116 s on 32 vCPUs (AMD EPYC 9755).", "r²SCAN saddle search and search for lower states, in the DFT code (257 atoms): 4,218 s on 32 vCPUs (Intel Xeon).", "r²SCAN saddle searches and searches for lower states under strain, in the DFT code (257 atoms): 7,457 s on 32 vCPUs (Intel Xeon).", "HSE06 relaxation and search for lower states of the perfect supercell, in the DFT code (256 atoms): 104 s on one H200.", "HSE06 relaxation and search for lower states, in the DFT code (257 atoms): 116 s on one H100.", "HSE06 saddle search and search for lower states, in the DFT code (257 atoms): 124 s on one H100.", "PBEsol relaxation and search for lower states of the perfect supercell, in the DFT code (256 atoms): 207 s on 32 vCPUs (AMD EPYC).", "PBEsol relaxation and search for lower states, in the DFT code (257 atoms): 586 s on 32 vCPUs (AMD EPYC 9755).", "PBEsol saddle search and search for lower states, in the DFT code (257 atoms): 503 s on 32 vCPUs (AMD EPYC 9755)."]}